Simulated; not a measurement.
{"formula": "BaCo2S3", "space_group": "Cmcm", "property": "phonon spectrum", "method": {"name": "harmonic phonons by finite displacements in r²SCAN", "program": "Our DFT code for the forces and phonopy 4.13 for the dynamical matrices, with our own scripts for the force constants, their interpolation and the sums", "known_error": "In our tests of r²SCAN, 11 of 136 crystals with a measured structure had an imaginary mode, and in 7 crystals whose lowest mode was at 20i to 73i cm⁻¹, VASP's lay within 9 cm⁻¹ of it. Those tests had phonopy's usual interpolation, and not this one, which hasn't been tested against measurement. It's least sure for the softest sound waves, which it can make too stiff or too soft, above all in layers, chains or molecules."}, "notes": ["The force constants are from frozen waves at 8 distinct wavevectors, on a superlattice that is at least 10 Å across. The softest waves were calculated again with more k-points.", "Its magnetic state has less symmetry than its space group, as has any distortion that comes with it, which can split modes, and where it makes two kinds of one named point, the softer is listed.", "The zone's boundary is listed only where a wave doubles the cell.", "A negative frequency is an imaginary one.", "Wavevectors q are in the reciprocal axes of the conventional cell. After ≡ comes the shortest equivalent one.", "The remaining notes are on the crystal's structure and ground state.", "r²SCAN's large moments can open a gap in a chalcogenide or pnictide of Fe, Co or Ni that is really a metal, as FeSe is, though a real gap may also be over twice as wide.", "r²SCAN can choose the wrong magnetic order, or give one to a crystal that really has none."], "caution": "Some of these results are doubtful; see the notes after them.", "values": {"has_imaginary_modes": true, "most_imaginary_frequency_cm-1": -25, "most_imaginary_at": "q = (1, 0, 0) ≡ (0, 1, 0)", "highest_frequency_cm-1": 376, "optical_frequencies_at_gamma_cm-1": [38, 50, 56, 57, 65, 66, 76, 85, 99, 102, 104, 108, 117, 123, 135, 140, 152, 166, 172, 255, 274, 279, 280, 287, 288, 293, 297, 299, 306, 327, 354, 364, 366], "frequencies_at_zone_boundary_cm-1": {"q = (1, 0, 0) ≡ (0, 1, 0)": [-25, 27, 42, 56, 58, 60, 70, 71, 74, 85, 87, 88, 107, 115, 120, 133, 134, 136, 152, 158, 164, 166, 256, 268, 274, 279, 284, 289, 290, 292, 297, 305, 340, 351, 360, 375], "q = (1/2, 1/2, 0)": [24, 37, 44, 46, 48, 53, 62, 72, 79, 82, 83, 93, 96, 107, 113, 123, 136, 137, 146, 152, 161, 172, 255, 274, 275, 277, 284, 289, 291, 298, 299, 305, 347, 349, 356, 376], "q = (1/2, 1/2, 1/2)": [33, 33, 55, 55, 57, 57, 68, 68, 83, 83, 94, 94, 100, 100, 118, 118, 143, 143, 151, 151, 169, 169, 252, 252, 279, 279, 289, 289, 293, 293, 308, 308, 343, 343, 350, 350], "q = (1, 0, 1/2)": [37, 37, 49, 49, 51, 51, 82, 82, 85, 85, 95, 95, 114, 114, 118, 118, 128, 128, 162, 162, 169, 169, 251, 251, 272, 272, 288, 288, 290, 290, 308, 308, 340, 340, 354, 354], "q = (0, 0, 1/2)": [52, 52, 54, 54, 58, 58, 66, 66, 71, 71, 74, 74, 109, 109, 124, 124, 130, 130, 150, 150, 170, 170, 258, 258, 283, 283, 291, 291, 293, 293, 312, 312, 339, 339, 354, 354]}, "dispersion_cm-1": {"(ζ, 0, 0)": {"ζ = 0": [0, 0, 0, 38, 50, 56, 57, 65, 66, 76, 85, 99, 102, 104, 108, 117, 123, 135, 140, 152, 166, 172, 255, 274, 279, 280, 287, 288, 293, 297, 299, 306, 327, 353, 364, 366], "ζ = 1/2*": [25, 37, 43, 45, 53, 57, 62, 65, 78, 83, 83, 96, 96, 107, 117, 126, 132, 136, 145, 152, 160, 172, 256, 272, 274, 279, 287, 289, 293, 295, 298, 305, 348, 349, 353, 376], "ζ = 1": [-25, 27, 42, 56, 58, 60, 70, 71, 74, 85, 87, 88, 107, 115, 120, 133, 134, 136, 152, 158, 164, 166, 256, 268, 274, 279, 284, 289, 290, 292, 297, 305, 340, 351, 360, 375]}, "(0, ζ, 0)": {"ζ = 0": [0, 0, 0, 38, 50, 56, 57, 65, 66, 76, 85, 99, 102, 104, 108, 117, 123, 135, 140, 152, 166, 172, 255, 274, 279, 280, 287, 288, 293, 297, 299, 306, 327, 353, 364, 366], "ζ = 1/2*": [10, 24, 40, 49, 51, 54, 55, 59, 83, 84, 85, 93, 107, 107, 111, 125, 129, 135, 148, 152, 166, 168, 256, 273, 276, 277, 287, 290, 292, 292, 299, 305, 334, 357, 360, 370], "ζ = 1": [-25, 27, 42, 56, 58, 60, 70, 71, 74, 85, 87, 88, 107, 115, 120, 133, 134, 136, 152, 158, 164, 166, 256, 268, 274, 279, 284, 289, 290, 292, 297, 305, 340, 351, 360, 375]}, "(0, 0, ζ)": {"ζ = 0": [0, 0, 0, 38, 50, 56, 57, 65, 66, 76, 85, 99, 102, 104, 108, 117, 123, 135, 140, 152, 166, 172, 255, 274, 279, 280, 287, 288, 293, 297, 299, 306, 327, 353, 364, 366], "ζ = 1/4*": [31, 34, 45, 50, 57, 58, 66, 66, 69, 71, 85, 90, 96, 103, 122, 124, 126, 131, 142, 158, 160, 170, 258, 272, 277, 280, 288, 293, 293, 297, 304, 307, 330, 349, 355, 362], "ζ = 1/2": [52, 52, 54, 54, 58, 58, 66, 66, 71, 71, 74, 74, 109, 109, 124, 124, 130, 130, 150, 150, 170, 170, 258, 258, 283, 283, 291, 291, 293, 293, 312, 312, 339, 339, 354, 354]}}, "density_of_states": {"bin_width_cm-1": 20, "percent_of_modes": [0, 4, 12, 9, 9, 7, 8, 7, 5, 0, 0, 0, 4, 6, 14, 4, 2, 8, 2], "percent_imaginary": 0.1}, "mean_frequency_cm-1": null, "zero_point_energy_meV_per_atom": null, "vibrational_entropy_J_per_K_mol_atoms": null, "isochoric_heat_capacity_J_per_K_mol_atoms": null}, "structure": {"cell": {"a": 8.892, "b": 11.063, "c": 5.395}, "sites": [["Ba", "4c", 0, 0.1873, 0.25], ["Co", "8e", 0.3411, 0, 0], ["S", "4c", 0, 0.6096, 0.25], ["S", "8g", 0.209, 0.8803, 0.25]], "relaxed_in": "r²SCAN", "starting_structure": "a calculated one from the Alexandria database"}, "ground_state": {"method": "r²SCAN", "program": "our DFT code", "energy_above_hull_meV_per_atom": 55, "magnetic_order": "antiferromagnetic", "kind_of_order_is_decided_in_this_method": false}, "notes_on_the_results": {"notes": ["For the interpolation, each force constant is shared among its pair's periodic images, with weights that fall as the seventh power of their distance, and the shares are then adjusted to meet Born and Huang's conditions of rotational invariance and zero stress. That leaves the modes at the superlattice's own wavevectors as they were calculated.", "With so small a gap the electrons are smeared by 0.15 eV, as a metal's are, which can put some of them across it.", "The band gap in r²SCAN is too small for Born charges, so the LO–TO splitting is left out near Γ, and the top of each band of modes may be too low. So may the highest frequency, and any gap between the bands may be too wide or not be real.", "There are imaginary modes at 1 of the 8 wavevectors that were calculated. The lowest calculated mode is 25i cm⁻¹ at the zone-boundary point q = (1, 0, 0) ≡ (0, 1, 0). It has 57% of its kinetic energy on S and 39% on Ba. S moves furthest. So the crystal would distort at 0 K, unless zero-point motion prevents it. Heat can make such a structure stable, which harmonic phonons can't show.", "The sums over the modes don't count as values, since they need every mode to be real. With every imaginary mode, which is 0.1% of all, taken as a real one of the same size, the sums over the zone give a mean frequency of 177 cm⁻¹, a zero-point energy of 32.8 meV per atom, and at 298 K an entropy of 35.8 and a heat capacity of 23.1 J/(K·mol of atoms). The lowest gap in the spectrum runs from 173 to 250 cm⁻¹.", "The forces are those of its calculated antiferromagnetic order at 0 K.", "The dispersion's lines are in the reciprocal axes of the conventional cell, and run from Γ up to the wave that doubles the primitive cell. A point with * is interpolated, which is least sure for the lowest branches, and can make a real mode imaginary, or an imaginary one real. The moments make some equivalent directions unlike. Each line is only one of those, and its indices don't say which. Without the LO–TO splitting, its longitudinal modes may be too low at ζ = 0, and any interpolated point is less sure.", "The remaining notes are on the crystal's structure and ground state.", "The magnetic order is undecided, since the runs disagree on how the lowest states rank.", "In its magnetic order, a distortion strains the crystal by up to 0.3% and shifts atoms by up to 0.05 Å, which is averaged out in the structure that is given."]}, "run_times": {"this_property": ["Our DFT code, r²SCAN single point, 105 runs (spin-polarised): from 45 s (24 atoms, 128 k-points) to 5.6 min (24 atoms, 288 k-points) on 16 vCPUs, summing to 4.9 h.", "Our DFT code, r²SCAN single point, 21 runs (48 atoms, 144 k-points, spin-polarised): 2.2 to 5.8 min each on 32 vCPUs, summing to 72 min.", "phonopy, phonon spectrum and thermal properties from given force constants (12 atoms): 2 s on 4 vCPUs (AMD EPYC).", "phonopy, phonon spectrum and thermal properties from given force constants (12 atoms): 2 s on 1 vCPU (Intel Xeon).", "phonopy, phonon density of states from given force constants (12 atoms): 1 s on 1 vCPU (Intel Xeon).", "phonopy, phonon dispersion from given force constants (12 atoms): 1 s on 1 vCPU (Intel Xeon).", "Together these used 116 vCPU-hours."]}}